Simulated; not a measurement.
{"formula": "PdAu5Ga4", "space_group": "C2/m", "property": "orbital make-up of the electronic states", "method": {"name": "r²SCAN, with Löwdin's projections of the states", "program": "our DFT code", "known_error": "In our tests on 61 crystals, our DFT code and VASP agreed within 0.05 eV on a centre and 1 point on a share nine times in ten, but another choice of orbitals often changes a share by 10 to 60% of itself, and typically moves a centre by 0.1 eV, or by 0.3 for an early metal's d and 0.7 for a metal's p."}, "notes": ["Our DFT code projects the states on free atoms' orbitals, made orthogonal by Löwdin's method, and our own script averages over energy, so counts and shares are approximate.", "A shell's centre is the mean energy of the middle 80% of its filled states, over all its element's atoms, and its marks are the means around their 10% and 90% points. Its count includes its share of the bonds, so a formally empty shell has one too.", "Energies are from the Fermi level, and states are counted down to −12 eV, or −17 for Ga 4s and Ga 4p. A shell may have gaps between its marks, so its centre is a mean and needn't be a level. Weight in a distant band can pull a mark far out, and the centre too.", "Densities of states are of both spins, and are converged to about 5%, except beside narrow peaks and in dips. Those at the Fermi level are averaged over about 0.1 eV, so beside a steep edge they take in its tail.", "The rest of the states lies in shells that aren't named, such as most elements' outer s, or in no orbital, as between the atoms. Most metals' empty p shells aren't projected on, so their neighbours' counts and shares take in part of that weight.", "These states are calculated without spin–orbit coupling, which would split Au 5d."], "values": {"filled_shells": {"Pd 4d": {"electrons_per_atom": 9.3, "centre_eV": -3.73, "lower_mark_eV": -5.7, "upper_mark_eV": -2.4}, "Au 5d": {"electrons_per_atom": 9.6, "centre_eV": -4.84, "lower_mark_eV": -6.5, "upper_mark_eV": -3.2}, "Ga 4s": {"electrons_per_atom": 1.3, "centre_eV": -6.44, "lower_mark_eV": -9.3, "upper_mark_eV": -1.3}, "Ga 4p": {"electrons_per_atom": 2.1, "centre_eV": -3.92, "lower_mark_eV": -7.8, "upper_mark_eV": -0.5}}, "states_at_the_fermi_level_per_eV_per_atom": 0.35, "mean_states_per_eV_per_atom_in_ranges_from_the_fermi_level": {"−1.5 to 0 eV": 0.31, "−0.3 to 0 eV": 0.38, "0 to 0.3 eV": 0.35, "0 to 1.5 eV": 0.3}, "shares_at_the_fermi_level_percent": {"Ga 4p": 47, "Au 5d": 15, "Ga 4s": 13, "Pd 4d": 8, "the rest": 17}, "states_at_the_fermi_level_per_eV_per_atom_of_its_element": {"Pd 4d": 0.27, "Au 5d": 0.11, "Ga 4s": 0.11, "Ga 4p": 0.42}}, "structure": {"cell": {"a": 18.424, "b": 3.572, "c": 5.586, "beta": 100.25}, "sites": [["Pd", "2a", 0, 0, 0], ["Au", "2c", 0, 0, 0.5], ["Au", "4i", 0.2953, 0, 0.8869], ["Au", "4i", 0.3142, 0, 0.3983], ["Ga", "4i", 0.1221, 0, 0.2935], ["Ga", "4i", 0.4258, 0, 0.1803]], "relaxed_in": "r²SCAN", "starting_structure": "a calculated one from the Alexandria database"}, "ground_state": {"method": "r²SCAN", "program": "our DFT code", "energy_above_hull_meV_per_atom": 30, "magnetic_order": "none"}, "notes_on_the_results": {"notes": ["Within 1.5 eV of the Fermi level the density of states, per eV and atom and averaged over about 0.1 eV, is highest (0.40) at −0.30 eV. Within 1.5 eV of the Fermi level it is lowest (0.26) at −0.75 eV."]}, "run_times": {"this_property": ["Our DFT code, r²SCAN single point with density of states (10 atoms, 700 k-points, 4,332-point k-mesh for the density of states): 96 s on 16 vCPUs (AMD EPYC)."]}}